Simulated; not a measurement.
{"formula": "BaLa4Cu4FeO13", "space_group": "P4/m", "property": "phonon spectrum", "method": {"name": "harmonic phonons by finite displacements in r²SCAN+U", "program": "The DFT code for the forces and phonopy 4.13 for the interpolation, with our own scripts for the force constants and sums", "known_error": "In our tests on crystals that r²SCAN makes magnetic metals, the highest optical frequency at Γ, without any longitudinal shift, was typically 4% from the measured one and at worst 19% (12 crystals), but it gave a stable ferromagnet (hcp Co) a large imaginary mode in two programs."}, "notes": ["The force constants are from frozen waves at 7 distinct wavevectors, on a superlattice that is at least 15 Å across.", "The k-mesh stands for a supercell 47 Å across, and not the 48 or more that we aim at in a metal, to keep within our limits on one calculation's memory and time. The softest waves were calculated again with more k-points.", "The electrons are smeared by 0.15 eV, which weakens any anomaly that comes from the Fermi surface.", "The sums over the modes are given whether or not the crystal survives to each temperature, and leave out anharmonicity, thermal expansion, the electrons' part and the spins' part.", "The k-points can move a metal's low modes far: in our tests a denser mesh raised one by half in one metal, and made a large imaginary one real in another.", "An instability that the Fermi surface causes between the calculated wavevectors could be missed, as could a weak one to a uniform strain.", "The Debye temperature is that of a Debye spectrum with the same mean frequency, and can lie far from the usual one, which rests on the sound waves.", "The dispersion's lines are in the reciprocal axes of the conventional cell, and run from Γ up to the wave that doubles the primitive cell. A point with * is interpolated, which is least sure for the lowest branches, and can make a real mode imaginary.", "The remaining notes are on the crystal's structure and ground state.", "r²SCAN+U can choose the wrong magnetic order, or give one to a crystal that really has none."], "caution": "Some of these results are doubtful; see the notes after them.", "structure": {"cell": {"a": 8.601, "c": 3.917}, "sites": [["Ba", "1a", 0, 0, 0], ["La", "4j", 0.2114, 0.3741, 0], ["Cu", "4k", 0.0883, 0.6686, 0.5], ["Fe", "1d", 0.5, 0.5, 0.5], ["O", "1c", 0.5, 0.5, 0], ["O", "4j", 0.0877, 0.6587, 0], ["O", "4k", 0.1056, 0.2342, 0.5], ["O", "4k", 0.2763, 0.5568, 0.5]], "relaxed_in": "r²SCAN+U (U = 2.5 eV on Fe)", "starting_structure": "a calculated one from the Open Quantum Materials Database"}, "values": {"has_imaginary_modes": false, "highest_frequency_cm-1": 711, "optical_frequencies_at_gamma_cm-1": [53, 78, 80, 85, 85, 96, 96, 99, 109, 109, 120, 129, 129, 140, 141, 146, 155, 156, 156, 158, 165, 165, 177, 184, 195, 195, 205, 222, 228, 240, 240, 264, 265, 265, 285, 285, 294, 299, 299, 312, 318, 321, 321, 329, 334, 340, 341, 357, 357, 370, 398, 398, 401, 460, 460, 489, 505, 535, 535, 537, 537, 572, 600, 600, 605, 666], "frequencies_at_zone_boundary_cm-1": {"X": [44, 48, 55, 59, 70, 77, 84, 87, 92, 98, 98, 99, 103, 117, 126, 131, 134, 141, 147, 151, 154, 155, 156, 162, 168, 173, 184, 202, 207, 210, 210, 227, 232, 236, 264, 269, 270, 274, 281, 290, 294, 297, 304, 316, 322, 328, 334, 337, 340, 343, 355, 356, 375, 396, 397, 414, 453, 454, 490, 513, 534, 534, 537, 538, 583, 591, 602, 605, 666], "R": [48, 66, 77, 85, 93, 99, 102, 103, 106, 119, 120, 123, 131, 131, 136, 137, 139, 141, 144, 159, 162, 175, 177, 181, 188, 202, 205, 210, 211, 224, 232, 233, 238, 244, 254, 268, 270, 272, 272, 275, 278, 282, 291, 302, 302, 323, 327, 331, 334, 336, 338, 340, 360, 371, 383, 402, 422, 460, 474, 479, 484, 487, 493, 519, 547, 576, 582, 597, 710], "A": [48, 48, 76, 84, 84, 93, 101, 109, 109, 113, 115, 115, 124, 133, 138, 139, 139, 142, 152, 159, 159, 171, 176, 199, 199, 203, 207, 220, 232, 236, 238, 238, 238, 238, 252, 253, 257, 257, 266, 275, 275, 277, 299, 299, 320, 320, 322, 328, 333, 339, 339, 340, 359, 368, 387, 387, 452, 457, 457, 462, 496, 501, 501, 505, 545, 583, 589, 589, 710], "M": [49, 63, 63, 67, 75, 75, 79, 87, 89, 90, 90, 103, 115, 115, 120, 132, 132, 138, 146, 146, 148, 158, 158, 159, 159, 180, 182, 204, 207, 207, 208, 221, 242, 242, 251, 267, 267, 284, 288, 297, 299, 299, 310, 322, 322, 324, 324, 339, 343, 343, 350, 355, 375, 375, 399, 401, 460, 490, 495, 495, 532, 536, 538, 538, 591, 593, 593, 605, 667], "Z": [74, 74, 76, 89, 89, 98, 100, 110, 119, 119, 123, 123, 125, 125, 131, 131, 140, 143, 143, 160, 168, 172, 179, 187, 187, 190, 190, 200, 202, 235, 235, 236, 242, 250, 250, 255, 266, 274, 284, 287, 287, 287, 293, 293, 310, 310, 320, 333, 333, 338, 339, 343, 369, 369, 374, 406, 423, 473, 473, 473, 476, 493, 493, 519, 547, 562, 593, 593, 711]}, "dispersion_cm-1": {"(ζ, 0, 0)": {"ζ = 0": [0, 0, 0, 53, 78, 80, 85, 85, 96, 96, 99, 109, 109, 120, 129, 129, 140, 141, 147, 155, 156, 156, 158, 165, 165, 177, 184, 195, 195, 205, 222, 228, 240, 240, 264, 265, 265, 285, 285, 294, 299, 299, 312, 318, 321, 321, 329, 334, 340, 341, 357, 357, 370, 398, 398, 401, 460, 460, 489, 505, 535, 535, 537, 537, 572, 600, 600, 605, 666], "ζ = 1/4*": [25, 31, 50, 53, 72, 77, 81, 90, 92, 94, 97, 107, 111, 118, 128, 131, 136, 141, 148, 150, 155, 156, 159, 161, 166, 176, 181, 199, 204, 206, 215, 223, 241, 245, 259, 266, 274, 280, 285, 290, 296, 298, 309, 315, 320, 324, 332, 336, 340, 342, 356, 356, 373, 388, 406, 408, 455, 457, 492, 508, 532, 535, 537, 539, 577, 596, 601, 605, 667], "ζ = 1/2": [44, 48, 55, 59, 70, 77, 84, 87, 92, 98, 98, 99, 103, 117, 126, 131, 134, 141, 147, 151, 154, 155, 156, 162, 168, 173, 184, 202, 207, 210, 210, 227, 232, 236, 264, 269, 270, 274, 281, 290, 294, 297, 304, 316, 322, 328, 334, 337, 340, 343, 355, 356, 375, 396, 397, 414, 453, 454, 490, 513, 534, 534, 537, 538, 583, 591, 602, 605, 666]}, "(ζ, ζ, 0)": {"ζ = 0": [0, 0, 0, 53, 78, 80, 85, 85, 96, 96, 99, 109, 109, 120, 129, 129, 140, 141, 147, 155, 156, 156, 158, 165, 165, 177, 184, 195, 195, 205, 222, 228, 240, 240, 264, 265, 265, 285, 285, 294, 299, 299, 312, 318, 321, 321, 329, 334, 340, 341, 357, 357, 370, 398, 398, 401, 460, 460, 489, 505, 535, 535, 537, 537, 572, 600, 600, 605, 666], "ζ = 1/4*": [34, 42, 55, 67, 72, 77, 80, 84, 91, 94, 96, 101, 114, 117, 122, 133, 136, 139, 148, 150, 150, 159, 160, 160, 163, 177, 181, 201, 206, 207, 216, 224, 229, 246, 261, 267, 274, 280, 287, 293, 296, 298, 304, 318, 320, 322, 334, 338, 339, 342, 354, 356, 374, 385, 401, 410, 452, 464, 495, 506, 532, 534, 539, 539, 581, 595, 598, 605, 667], "ζ = 1/2": [49, 63, 63, 67, 75, 75, 79, 87, 89, 90, 90, 103, 115, 115, 120, 132, 132, 138, 146, 146, 148, 158, 158, 159, 159, 180, 182, 204, 207, 207, 208, 221, 242, 242, 251, 267, 267, 284, 288, 297, 299, 299, 310, 322, 322, 324, 324, 339, 343, 343, 350, 355, 375, 375, 399, 401, 460, 490, 495, 495, 532, 536, 538, 538, 591, 593, 593, 605, 667]}, "(0, 0, ζ)": {"ζ = 0": [0, 0, 0, 53, 78, 80, 85, 85, 96, 96, 99, 109, 109, 120, 129, 129, 140, 141, 147, 155, 156, 156, 158, 165, 165, 177, 184, 195, 195, 205, 222, 228, 240, 240, 264, 265, 265, 285, 285, 294, 299, 299, 312, 318, 321, 321, 329, 334, 340, 341, 357, 357, 370, 398, 398, 401, 460, 460, 489, 505, 535, 535, 537, 537, 572, 600, 600, 605, 666], "ζ = 1/4*": [61, 61, 75, 83, 87, 87, 98, 105, 105, 108, 119, 119, 120, 130, 131, 137, 137, 143, 153, 167, 167, 169, 174, 180, 180, 200, 200, 208, 216, 218, 218, 219, 226, 241, 262, 265, 265, 273, 283, 283, 289, 303, 303, 307, 319, 319, 332, 340, 361, 363, 363, 396, 414, 416, 439, 439, 451, 459, 459, 469, 503, 503, 505, 538, 564, 564, 603, 603, 702], "ζ = 1/2": [74, 74, 76, 89, 89, 98, 100, 110, 119, 119, 123, 123, 125, 125, 131, 131, 140, 143, 143, 160, 168, 172, 179, 187, 187, 190, 190, 200, 202, 235, 235, 236, 242, 250, 250, 255, 266, 274, 284, 287, 287, 287, 293, 293, 310, 310, 320, 333, 333, 338, 339, 343, 369, 369, 374, 406, 423, 473, 473, 473, 476, 493, 493, 519, 547, 562, 593, 593, 711]}}, "density_of_states": {"bin_width_cm-1": 40, "percent_of_modes": [0, 5, 12, 11, 10, 9, 8, 9, 8, 5, 4, 4, 4, 3, 4, 1, 0, 1]}, "mean_frequency_cm-1": 277, "mean_frequency_by_element_cm-1": {"Ba": 90, "La": 121, "Cu": 233, "Fe": 270, "O": 353}, "debye_temperature_of_the_mean_frequency_K": 531, "widest_gap_cm-1": 60, "branch_groups": [{"branches": 68, "range_cm-1": [0, 606], "kinetic_energy_percent": {"O": 56, "Cu": 18, "La": 18}}, {"branches": 1, "range_cm-1": [666, 711], "kinetic_energy_percent": {"O": 94}}], "zero_point_energy_meV_per_atom": 51.5, "vibrational_free_energy_meV_per_atom": {"50 K": 51, "100 K": 49, "200 K": 37, "298 K": 16, "600 K": -88, "1000 K": -282}, "vibrational_entropy_J_per_K_mol_atoms": {"50 K": 1.9, "100 K": 6.8, "200 K": 16.6, "298 K": 24.4, "600 K": 40.3, "1000 K": 52.6}, "isochoric_heat_capacity_J_per_K_mol_atoms": {"50 K": 4.2, "100 K": 10.4, "200 K": 17.8, "298 K": 21.0, "600 K": 23.8, "1000 K": 24.5}, "isochoric_specific_heat_at_298_K_J_per_g_K": 0.399, "mean_on_site_force_constant_N_per_m": {"Ba": 74, "La": 143, "Cu": 263, "Fe": 268, "O": 137}, "rms_displacement_along_one_axis_at_298_K_Å": {"Ba": 0.094, "La": 0.075, "Cu": 0.069, "Fe": 0.061, "O": 0.092}, "rms_displacement_along_one_axis_at_0_K_Å": {"Ba": 0.039, "La": 0.034, "Cu": 0.038, "Fe": 0.036, "O": 0.061}, "rms_displacement_by_axis_at_298_K_Å": {"Ba": {"c": 0.102, "perpendicular to c": 0.089}, "La": {"c": 0.068, "perpendicular to c": 0.078}, "Cu": {"c": 0.06, "perpendicular to c": 0.072}, "Fe": {"c": 0.054, "perpendicular to c": 0.064}, "O": {"c": 0.088, "perpendicular to c": 0.095}}}, "ground_state": {"method": "r²SCAN+U", "program": "dft", "energy_above_hull_meV_per_atom": 0, "magnetic_order": "antiferromagnetic"}, "notes_on_the_results": {"notes": ["The zone's boundary is listed only where a wave doubles the cell. The softest mode there has 62% of its kinetic energy on La, 16% on O and 14% on Cu, and moves the atoms mostly perpendicular to c.", "It's calculated as a metal, without LO–TO splitting, so if the real crystal has a gap, the top of each band of modes may be too low.", "The forces are those of its calculated antiferromagnetic order at 0 K.", "The remaining notes are on the crystal's structure and ground state.", "The ground state's Fermi level lies about 0.3 eV below a gap of about 0.5 eV, with 2 holes between them for every 46 atoms.", "The crystal comes out as a metal with its U, which suits insulators: a U favours moments, and an order of charges or orbitals that would open a gap can be missed."]}, "run_times": {"this_property": ["r²SCAN+U single point, 41 runs (spin-polarised): from 2.1 min (46 atoms, 256 k-points) to 20 min (92 atoms, 64 k-points) on 16 vCPUs, summing to 4.5 h.", "r²SCAN+U single point, 127 runs (spin-polarised): from 4.6 min (92 atoms, 64 k-points) to 34 min (92 atoms, 128 k-points) on 32 vCPUs, summing to 20 h.", "phonopy, phonon spectrum and thermal properties from given force constants (23 atoms): 2 s on 4 vCPUs (AMD EPYC).", "phonopy, phonon density of states from given force constants (23 atoms): 2 s on 4 vCPUs (AMD EPYC).", "phonopy, phonon dispersion from given force constants (23 atoms): 1 s on 4 vCPUs (AMD EPYC).", "Together these used 712 vCPU-hours."]}}